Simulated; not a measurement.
{"formula": "Be2(BO3)(OH)", "space_group": "Pbca", "property": "dielectric response", "method": {"name": "r²SCAN perturbation theory, at 0 K", "program": "dft", "known_error": "In our tests against measurements, in r²SCAN, electronic permittivities of main-group and closed-shell compounds were typically 4% too high (65 crystals), and static ones under 20 were 4% off (85, mostly measured at room temperature), but no tested crystal was molecular or hydrogen-bonded."}, "notes": ["Harmonic stretches of bonds to H lie several per cent above the real ones.", "Any group that turns in the real crystal, and would add to the static permittivity, is held here in one orientation.", "The indices and the reflectance, at normal incidence, hold well below the gap and above the vibrations, and the polarisability is by Clausius and Mossotti's relation. A single permittivity is a mean over directions, and the single index and the reflectance follow from the mean electronic permittivity. The principal indices are listed lowest first, and the birefringence is their spread.", "Tensors have x along a and y in the plane of a and b, and a Born tensor is that of the atom at its site's listed position, with a row for each direction of the field. An element's sites are numbered in the structure's order.", "The listed frequencies are harmonic, at Γ and transverse, with each degenerate set given once. Stability away from Γ wasn't calculated.", "The remaining notes are on the crystal's structure and ground state.", "The gap in r²SCAN is typically 20 to 30% too narrow, by our tests."], "values": {"static_permittivity": 4.69, "electronic_permittivity": 2.54, "ionic_permittivity": 2.15, "refractive_index": 1.59, "principal_refractive_indices": [1.558, 1.592, 1.632], "birefringence": 0.074, "reflectance_below_the_gap": 0.052, "electronic_polarisability_Å3_per_formula_unit": 5.31, "static_permittivity_tensor": [[4.99, 0, 0], [0, 4.39, 0], [0, 0, 4.68]], "electronic_permittivity_tensor": [[2.66, 0, 0], [0, 2.43, 0], [0, 0, 2.53]], "born_charges_e": [{"site": "Be1", "mean": 1.86, "tensor": [[1.89, -0.11, 0.09], [0.07, 1.79, 0.05], [-0.13, -0.13, 1.91]]}, {"site": "Be2", "mean": 1.85, "tensor": [[1.92, 0.04, -0.12], [-0.04, 1.88, 0.01], [0.12, -0.05, 1.75]]}, {"site": "H", "mean": 0.53, "tensor": [[0.65, 0.01, -0.25], [0.03, 0.41, -0.03], [-0.22, -0.02, 0.53]]}, {"site": "B", "mean": 2.08, "tensor": [[2.73, 0.09, -0.12], [0.09, 1.46, 0.79], [-0.03, 0.93, 2.04]]}, {"site": "O1", "mean": -1.63, "tensor": [[-2.31, -0.04, -0.04], [-0.01, -1.35, 0.26], [-0.07, 0.37, -1.24]]}, {"site": "O2", "mean": -1.61, "tensor": [[-1.76, 0.35, 0.05], [0.34, -1.33, -0.49], [0.06, -0.64, -1.75]]}, {"site": "O3", "mean": -1.63, "tensor": [[-1.85, -0.27, -0.25], [-0.26, -1.23, -0.5], [-0.22, -0.54, -1.81]]}, {"site": "O4", "mean": -1.44, "tensor": [[-1.27, 0.01, -0.03], [0.03, -1.63, 0.32], [0.03, 0.2, -1.42]]}], "infrared_active_frequencies_cm-1": [155, 157, 178, 179, 197, 218, 230, 251, 276, 285, 315, 328, 354, 367, 371, 391, 407, 425, 442, 447, 452, 478, 509, 514, 587, 595, 601, 610, 627, 657, 664, 669, 683, 712, 713, 729, 730, 738, 746, 751, 764, 769, 780, 789, 800, 808, 813, 825, 827, 838, 868, 889, 924, 941, 1001, 1028, 1041, 1177, 1181, 1197, 1307, 1309, 1324, 1348, 1405, 1437, 3512, 3512, 3589], "permittivity_that_each_adds": [0.0, 0.0, 0.01, 0.0, 0.0, 0.01, 0.0, 0.03, 0.01, 0.03, 0.0, 0.0, 0.0, 0.02, 0.0, 0.0, 0.02, 0.01, 0.01, 0.03, 0.05, 0.0, 0.0, 0.0, 0.0, 0.0, 0.0, 0.0, 0.03, 0.01, 0.0, 0.03, 0.01, 0.01, 0.02, 0.0, 0.05, 0.25, 0.09, 0.17, 0.45, 0.0, 0.07, 0.03, 0.02, 0.09, 0.01, 0.03, 0.0, 0.05, 0.09, 0.01, 0.0, 0.0, 0.0, 0.0, 0.0, 0.04, 0.0, 0.02, 0.09, 0.15, 0.0, 0.0, 0.04, 0.0, 0.0, 0.01, 0.0], "other_optical_frequencies_cm-1": [89, 103, 110, 128, 140, 156, 161, 169, 179, 182, 183, 187, 214, 226, 252, 254, 263, 269, 272, 282, 293, 306, 312, 313, 321, 325, 334, 338, 344, 368, 373, 381, 383, 407, 418, 440, 440, 441, 459, 462, 490, 515, 537, 537, 558, 573, 575, 581, 587, 618, 619, 642, 647, 647, 648, 656, 656, 685, 690, 692, 695, 695, 716, 717, 737, 740, 748, 749, 761, 761, 763, 770, 770, 774, 779, 781, 790, 810, 817, 818, 820, 822, 826, 827, 830, 830, 841, 851, 855, 859, 881, 889, 903, 913, 924, 1000, 1013, 1024, 1052, 1069, 1163, 1167, 1168, 1198, 1204, 1311, 1313, 1324, 1333, 1337, 1354, 1382, 1382, 1386, 1389, 3512, 3513, 3587, 3591, 3600], "highest_polar_longitudinal_frequency_cm-1": 3600}, "measured": ["Measured: refractive index 1.5873 (hambergite, orthorhombic, at 589 nm, biaxial crystal).", "Measured: refractive index 1.591 (hambergite, at 589 nm, single tabulated index).", "Measured: size of the birefringence 0.072 (hambergite, single crystal, at 589 nm, natural mineral).", "Measured: size of the birefringence 0.072 (hambergite, single crystal, at 589 nm)."], "structure": {"cell": {"a": 4.426, "b": 9.762, "c": 12.139}, "sites": [["Be", "8c", 0.2227, 0.2365, 0.068], ["Be", "8c", 0.24, 0.0015, 0.1889], ["H", "8c", 0.0396, 0.186, 0.7237], ["B", "8c", 0.2267, 0.1057, 0.3933], ["O", "8c", 0.0825, 0.6, 0.1026], ["O", "8c", 0.1173, 0.687, 0.4658], ["O", "8c", 0.1187, 0.5368, 0.3125], ["O", "8c", 0.2051, 0.1618, 0.6746]], "relaxed_in": "r²SCAN", "starting_structure": "a calculated one from the Materials Project"}, "ground_state": {"method": "r²SCAN", "program": "dft", "energy_above_hull_meV_per_atom": 0, "magnetic_order": "none"}, "notes_on_the_results": {"notes": ["Of the 2.15 that the ions add to the mean permittivity, 0.45 comes from the vibration at 764 cm⁻¹ (kinetic energy 77% Be and 19% O) and 0.25 from that at 738 cm⁻¹ (63% Be and 34% O). The polar vibrations' mean frequency, weighted by what each adds and taken over inverse squares, is 713 cm⁻¹. That leaves out those under 285 cm⁻¹, which together add only 0.07.", "The lowest optical vibration's kinetic energy is 73% O, 15% Be and 12% B, and the highest one's 94% H.", "The structure's symmetry forbids piezoelectricity."]}, "run_times": {"this_property": ["r²SCAN DFPT Γ-point phonons, permittivity and Born charges with their ground state (64 atoms, 20 k-points, further k-points of its own for the field's response): 1.9 min on 16 vCPUs (AMD EPYC)."]}}